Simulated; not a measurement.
{"formula": "Sr2C2I", "space_group": "P-1", "property": "relaxed structure and formation energy", "method": {"name": "r²SCAN+rVV10", "program": "dft"}, "notes": ["The values with spin–orbit coupling rest on a further run, with no atom moved. All the others leave it out.", "The hull is built from a list of measured and predicted phases of these elements, in the same method. Most of those were relaxed by a learned potential and then loosely by DFT, which in a few left the potential's cell as it was.", "The states at the Fermi level are averaged over about 0.1 eV.", "A label such as Sr1 counts that element's sites, in the structure's order."], "structure": {"cell": {"a": 4.413, "b": 7.677, "c": 7.975, "alpha": 78.83, "beta": 76.02, "gamma": 87.79}, "sites": [["Sr", "2i", 0.0261, 0.3458, 0.3234], ["Sr", "2i", 0.3291, 0.1183, 0.7071], ["C", "2i", 0.1282, 0.9791, 0.4491], ["C", "2i", 0.4113, 0.4364, 0.499], ["I", "2i", 0.2894, 0.7354, 0.0077]], "relaxed_in": "r²SCAN+rVV10", "before_relaxation": {"source": "a calculated one from the Open Quantum Materials Database", "space_group": "P-1", "cell": {"a": 4.442, "b": 7.721, "c": 8.1, "alpha": 78.42, "beta": 76.82, "gamma": 87.72}, "sites": [["Sr", "2i", 0.0191, 0.347, 0.3264], ["Sr", "2i", 0.3359, 0.1166, 0.7046], ["C", "2i", 0.1271, 0.9794, 0.4498], ["C", "2i", 0.4106, 0.437, 0.4985], ["I", "2i", 0.2714, 0.7353, 0.0111]]}}, "values": {"formation_energy_eV_per_atom": -0.735, "energy_above_hull_meV_per_atom": 32, "cohesive_energy_eV_per_atom": 4.89, "band_gap_eV": 0.0, "states_at_fermi_level_per_eV_per_atom": 0.24, "unenhanced_sommerfeld_coefficient_mJ_per_K2_per_mol_of_atoms": 0.56, "density_g_per_cm3": 4.21, "volume_Å3_per_atom": 25.72, "magnetic_order": "none", "formation_energy_with_spin_orbit_eV_per_atom": -0.729, "band_gap_with_spin_orbit_eV": 0.0, "states_at_fermi_level_with_spin_orbit_per_eV_per_atom": 0.24, "dimensions_of_bonding": 3, "is_polar": false, "nearest_neighbours_Å": {"C–C": 1.28, "Sr–C": 2.57, "Sr–I": 3.39}, "neighbours": {"Sr1": "5 C at 2.64 to 2.86 Å and 3 I (1 at 3.43, 1 at 3.55 and 1 at 3.62 Å) [1 more C at 3.73 Å]", "Sr2": "4 C at 2.57 to 2.82 Å and 3 I (1 at 3.39, 1 at 3.41 and 1 at 3.50 Å) [1 more C at 3.59 Å]", "C1": "1 C at 1.29 Å and 5 Sr at 2.57 to 2.86 Å", "C2": "1 C at 1.28 Å and 4 Sr at 2.64 to 2.86 Å", "I": "6 Sr at 3.39 to 3.62 Å"}, "shortest_distances_of_other_pairs_Å": {"Sr–Sr": 3.73}, "lowest_mixture_of_other_formulas": [{"formula": "Sr2C3", "space_group": "C2/m", "share_of_atoms": 0.667, "formation_energy_eV_per_atom": -0.194, "structure_is_from": "our own calculations"}, {"formula": "SrI2", "space_group": "Pnma", "share_of_atoms": 0.3, "formation_energy_eV_per_atom": -1.944, "structure_is_from": "the Materials Project"}, {"formula": "Sr", "share_of_atoms": 0.033}], "energy_above_that_mixture_meV_per_atom": -23}, "notes_on_the_results": {"notes": ["DFT reaches this structure both by itself and after a learned potential has taken the relaxation's first steps. No distortion of lower symmetry was looked for, except any that an order of spins or orbitals brings, so the crystal may be unstable against one.", "Through its 5 C and 3 I, Sr1 shares faces with 2 Sr, edges with 11 Sr, and corners with 4 Sr. Through its 4 C and 3 I, Sr2 shares faces with 2 Sr, edges with 10 Sr, and corners with 4 Sr.", "The formation energy is relative to fcc Sr (ferromagnetic in r²SCAN+rVV10, unlike the real metal; the moments lower that metal by about 8 meV per Sr atom), graphite and solid I₂.", "The crystal lies 32 meV per atom above another structure of this formula, one from our own calculations in space group C2/m. That structure has a formation energy of −0.768 eV per atom and 25.2 Å³ per atom, and is listed with 5 atoms in its primitive cell. On its own mesh of k-points, that structure's gap is zero in r²SCAN+rVV10.", "No moments survive from a start with parallel spins.", "Its electrons could fill whole bands, but these overlap the next by at least 0.85 eV."], "on_the_method": {"known_error": "On compounds with a large volume per atom in our tests, it missed measured formation enthalpies by 0.06 eV per atom and volumes by 1.7% on average. Its competing phases and elements may have used any of our builds. Put on one zero, their energies agreed within 0.13 meV per atom in nine of ten, but about one magnetic run in fifty ended in another state."}}, "run_times": {"relaxation_and_ground_state": ["The learned potential PET-MAD, first guess at the structure, which DFT may not use (10 atoms): 17 s on 4 vCPUs (AMD EPYC).", "r²SCAN+rVV10 single point, 5 runs (10 atoms): from 6 s (128 k-points, light settings) to 15 s (350 k-points) on 16 vCPUs, summing to 45 s.", "r²SCAN+rVV10 relaxation, 2 runs (10 atoms): 11 s (60 k-points, 6 steps) and 26 s (168 k-points, 9 steps) on 16 vCPUs (AMD EPYC).", "r²SCAN+rVV10 single point with band energies (10 atoms, 192 k-points, bands at 469 k-points): 21 s on 16 vCPUs (AMD EPYC).", "r²SCAN+rVV10 single point with density of states (10 atoms, 84 k-points, 672-point k-mesh for the density of states): 13 s on 16 vCPUs (Intel Xeon).", "r²SCAN+rVV10+SOC single point with density of states (10 atoms, 84 k-points, 672-point k-mesh for the density of states): 37 s on 16 vCPUs (AMD EPYC).", "Together these used 42 vCPU-minutes."]}}